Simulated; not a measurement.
{"formula": "Cs2RbHg2F7", "space_group": "I4/mmm", "property": "effective masses", "method": {"name": "r²SCAN without spin–orbit coupling or phonons, as the bare bands' conductivity masses, averaged over each edge's carriers at 300 K", "program": "The DFT code and BoltzTraP2 26.3.1", "known_error": "In our tests against HSE06 with spin–orbit coupling, r²SCAN's mean masses were 8% off for the electrons of 12 semiconductors and 13% off for the holes of nine, which were mostly too light."}, "notes": ["A carrier's mass is the harmonic mean over directions.", "The distance to the next band is the least at one k-point, among the states within 0.1 eV of the edge.", "Spin–orbit coupling on its heavy atoms can change the masses markedly.", "Values are capped at 50 mₑ. A heavier mass is only rough, and the interpolation's noise can make it far too light.", "Coordinates of k are in the reciprocal axes of the conventional cell.", "The remaining notes are on the crystal's structure and ground state.", "The gap of a halide in r²SCAN is typically 25 to 35% too narrow, by our tests.", "With spin–orbit coupling a gap in r²SCAN is usually too narrow, so it needn't be nearer the real one than the gap without."], "caution": "Some of these results are doubtful; see the notes after them.", "structure": {"cell": {"a": 4.594, "c": 23.45}, "sites": [["Cs", "4e", 0, 0, 0.1822], ["Rb", "2a", 0, 0, 0], ["Hg", "4e", 0, 0, 0.4037], ["F", "2b", 0, 0, 0.5], ["F", "4e", 0, 0, 0.3076], ["F", "8g", 0, 0.5, 0.0914]], "relaxed_in": "r²SCAN", "starting_structure": "a calculated one from the Alexandria database"}, "values": {"electron_mass_mₑ": 0.54, "electron_masses_by_direction_mₑ": {"in the ab plane": 0.48, "along c": 0.75}, "electron_density_of_states_mass_mₑ": 0.54, "effective_density_of_conduction_states_at_300_K_per_cm3": 9.9e+18, "conduction_bottom_at": "Γ", "distance_to_the_next_conduction_band_eV": 1.23, "hole_mass_mₑ": 1.7, "hole_masses_by_direction_mₑ": {"in the ab plane": 1.1, "along c": "over 50"}, "hole_density_of_states_mass_mₑ": 7.3, "effective_density_of_valence_states_at_300_K_per_cm3": 5e+20, "valence_top_at": "zone-boundary point k = (0.5, 0.5, 0.5)", "distance_to_the_next_valence_band_eV": 0.0}, "ground_state": {"method": "r²SCAN", "program": "dft", "energy_above_hull_meV_per_atom": 7, "magnetic_order": "none"}, "notes_on_the_results": {"notes": ["Holes, whose edge lies at the zone-boundary point k = (0.5, 0.5, 0.5): 1.11 mₑ in the ab plane and 15000 along c, with a harmonic mean of 1.67. Their density-of-states mass, with all bands and valleys, is 7.34 mₑ. Two bands meet at the edge, to within 5 meV.", "HSE06 puts the valence top at zone-boundary point k = (0.5, 0.5, 0), so the holes' masses may differ from these."]}, "run_times": {"this_property": ["r²SCAN single point with band energies, 3 runs (12 atoms, 49 k-points): from 7 s (bands at 1 k-point) to 16 s (bands at 51 k-points) on 4 vCPUs (AMD EPYC), summing to 33 s.", "r²SCAN single point with band energies, 4 runs (12 atoms, 49 k-points): from 9 s to 22 s (both of those: bands at 320 k-points) on 16 vCPUs (AMD EPYC), summing to 63 s.", "BoltzTraP2, band interpolation and Boltzmann transport (12 atoms, 4 bands, 473 irreducible k-points): 10 s on 4 vCPUs (Intel Xeon).", "Together these used 20 vCPU-minutes."]}}